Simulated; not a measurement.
{"formula": "Zn2PN3", "space_group": "Cmc2_1", "property": "cell", "units": {"volume": "Å³ per atom", "a": "Å", "b": "Å", "c": "Å"}, "notes": ["A calculated cell leaves out zero-point and thermal expansion, unless its method names them.", "The starting structure is a calculated one from the Materials Project, with 12 atoms in the primitive cell.", "A method without structure_from relaxed the crystal itself. Its time sums all of its runs on this crystal, with any search of magnetic orders. A method with structure_from starts from that ground state, whose runs its time leaves out, and so does one with relaxed_again_from, which then relaxes the crystal by its own method. Runs on elements and free atoms, which many crystals share, are mostly left out too. Machines differ, so like runs' times can differ severalfold. K-points are counted before symmetry."], "calculated": {"the local density approximation": [{"method": "LDA", "program": "our DFT code", "values": {"volume": 10.08, "a": 9.201, "b": 5.369, "c": 4.9}, "vCPU_hours": 0.082, "longest_run": "Our DFT code, LDA single point with band energies (12 atoms, 96 k-points, bands at 101 k-points): 19 s on 4 vCPUs (AMD EPYC)"}], "GGAs": [{"method": "AM05", "program": "VASP 6.6.1", "values": {"volume": 10.39, "a": 9.299, "b": 5.433, "c": 4.938}}, {"method": "BLYP", "program": "our DFT code", "values": {"volume": 11.11, "a": 9.51, "b": 5.558, "c": 5.046}, "vCPU_hours": 0.087, "longest_run": "Our DFT code, BLYP single point (12 atoms, 288 k-points): 19 s on 4 vCPUs (Intel Xeon)"}, {"method": "PBE", "program": "VASP 6.6.1", "values": {"volume": 10.75, "a": 9.412, "b": 5.5, "c": 4.986}}, {"method": "PBE", "program": "our DFT code", "values": {"volume": 10.75, "a": 9.409, "b": 5.499, "c": 4.987}, "vCPU_hours": 0.093, "longest_run": "Our DFT code, PBE single point (12 atoms, 72 k-points, spin-polarised): 17 s on 4 vCPUs (AMD EPYC)"}, {"method": "PBEsol", "program": "our DFT code", "values": {"volume": 10.38, "a": 9.295, "b": 5.429, "c": 4.938}, "vCPU_hours": 0.08, "longest_run": "Our DFT code, PBEsol single point with band energies (12 atoms, 72 k-points, bands at 101 k-points): 18 s on 4 vCPUs (Intel Xeon)"}, {"method": "PBEsol", "program": "VASP 6.6.1", "values": {"volume": 10.39, "a": 9.296, "b": 5.431, "c": 4.939}}, {"method": "revPBE", "program": "our DFT code", "values": {"volume": 10.95, "a": 9.471, "b": 5.537, "c": 5.012}, "vCPU_hours": 0.087, "longest_run": "Our DFT code, revPBE single point with band energies (12 atoms, 72 k-points, bands at 92 k-points): 19 s on 4 vCPUs (Intel Xeon)"}, {"method": "RPBE", "program": "our DFT code", "values": {"volume": 11.03, "a": 9.494, "b": 5.552, "c": 5.022}, "vCPU_hours": 0.079, "longest_run": "Our DFT code, RPBE single point (12 atoms, 288 k-points): 19 s on 4 vCPUs (Intel Xeon)"}], "GGAs with dispersion forces": [{"method": "BEEF-vdW", "program": "VASP 6.6.1", "values": {"volume": 10.83, "a": 9.433, "b": 5.518, "c": 4.993}}, {"method": "optB86b-vdW", "program": "VASP 6.6.1", "values": {"volume": 10.56, "a": 9.346, "b": 5.464, "c": 4.965}}, {"method": "optB88-vdW", "program": "VASP 6.6.1", "values": {"volume": 10.68, "a": 9.381, "b": 5.485, "c": 4.984}}, {"method": "PBE+D3", "program": "our DFT code", "values": {"volume": 10.48, "a": 9.328, "b": 5.452, "c": 4.948}, "vCPU_hours": 0.081, "longest_run": "Our DFT code, PBE+D3 single point with band energies (12 atoms, 72 k-points, bands at 101 k-points): 17 s on 4 vCPUs (Intel Xeon)"}, {"method": "rev-vdW-DF2", "program": "VASP 6.6.1", "values": {"volume": 10.58, "a": 9.352, "b": 5.467, "c": 4.969}}, {"method": "revPBE+D3", "program": "our DFT code", "values": {"volume": 10.41, "a": 9.306, "b": 5.441, "c": 4.934}, "vCPU_hours": 0.1, "longest_run": "Our DFT code, revPBE+D3 single point with band energies (12 atoms, 72 k-points, bands at 101 k-points): 30 s on 4 vCPUs (AMD EPYC)"}, {"method": "rVV10", "program": "VASP 6.6.1", "values": {"volume": 10.9, "a": 9.442, "b": 5.523, "c": 5.018}}, {"method": "vdW-DF-cx", "program": "VASP 6.6.1", "values": {"volume": 10.46, "a": 9.316, "b": 5.445, "c": 4.95}}, {"method": "vdW-DF2", "program": "VASP 6.6.1", "values": {"volume": 11.36, "a": 9.574, "b": 5.599, "c": 5.086}}, {"method": "vdW-DF3-opt2", "program": "VASP 6.6.1", "values": {"volume": 10.54, "a": 9.339, "b": 5.459, "c": 4.964}}], "meta-GGAs": [{"method": "LAK", "program": "VASP 6.6.1", "values": {"volume": 10.75, "a": 9.43, "b": 5.511, "c": 4.965}}, {"method": "MS2", "program": "VASP 6.6.1", "values": {"volume": 10.39, "a": 9.297, "b": 5.443, "c": 4.925}}, {"method": "OFR2", "program": "VASP 6.6.1", "values": {"volume": 10.44, "a": 9.308, "b": 5.438, "c": 4.952}}, {"method": "revTPSS", "program": "VASP 6.6.1", "values": {"volume": 10.54, "a": 9.355, "b": 5.475, "c": 4.94}}, {"method": "r²SCAN", "program": "our DFT code", "values": {"volume": 10.44, "a": 9.329, "b": 5.448, "c": 4.931}, "vCPU_hours": 0.069, "longest_run": "Our DFT code, r²SCAN single point (12 atoms, 300 k-points): 14 s on 4 vCPUs (AMD EPYC)"}, {"method": "r²SCAN", "program": "VASP 6.6.1", "values": {"volume": 10.45, "a": 9.332, "b": 5.45, "c": 4.933}}, {"method": "r²SCAN", "program": "ABINIT 10.8.3", "values": {"volume": 10.47, "a": 9.334, "b": 5.454, "c": 4.937}}, {"method": "r²SCAN+D3", "program": "our DFT code", "values": {"volume": 10.33, "a": 9.294, "b": 5.427, "c": 4.913}, "vCPU_hours": 0.11, "longest_run": "Our DFT code, r²SCAN+D3 single point with band energies (12 atoms, 96 k-points, bands at 101 k-points): 20 s on 4 vCPUs (Intel Xeon)"}, {"method": "r²SCAN+D4", "program": "our DFT code", "values": {"volume": 10.33, "a": 9.294, "b": 5.427, "c": 4.914}, "vCPU_hours": 0.11, "longest_run": "Our DFT code, r²SCAN+D4 single point with band energies (12 atoms, 96 k-points, bands at 101 k-points): 23 s on 4 vCPUs (Intel Xeon)"}, {"method": "r²SCAN+rVV10", "program": "our DFT code", "values": {"volume": 10.37, "a": 9.305, "b": 5.435, "c": 4.921}, "vCPU_hours": 0.066, "longest_run": "Our DFT code, r²SCAN+rVV10 single point with band energies (12 atoms, 96 k-points, bands at 31 k-points): 16 s on 4 vCPUs (Intel Xeon Platinum 8488C)"}, {"method": "r²SCAN-L", "program": "VASP 6.6.1", "values": {"volume": 10.54, "a": 9.349, "b": 5.465, "c": 4.952}}, {"method": "SCAN", "program": "VASP 6.6.1", "values": {"volume": 10.39, "a": 9.305, "b": 5.437, "c": 4.928}}], "hybrid functionals": [{"method": "B3LYP", "program": "our DFT code", "values": {"volume": 10.76, "a": 9.431, "b": 5.504, "c": 4.976}, "vCPU_hours": 0.45, "longest_run": "Our DFT code, B3LYP single point with band energies (12 atoms, 105 k-points, bands at 2 k-points): 37 s on 16 vCPUs (AMD EPYC)"}, {"method": "HSE06", "program": "our DFT code", "values": {"volume": 10.48, "a": 9.355, "b": 5.46, "c": 4.923}, "vCPU_hours": 0.24, "longest_run": "Our DFT code, HSE06 relaxation (12 atoms, 36 k-points, 5 steps): 18 s on 16 vCPUs (AMD EPYC)"}, {"method": "HSE06", "program": "VASP 6.6.1", "values": {"volume": 10.47, "a": 9.356, "b": 5.459, "c": 4.922}}, {"method": "HSE06+D3", "program": "our DFT code", "values": {"volume": 10.22, "a": 9.276, "b": 5.413, "c": 4.883}, "vCPU_hours": 0.24, "longest_run": "Our DFT code, r²SCAN+rVV10 single point (12 atoms, 300 k-points): 28 s on 4 vCPUs (AMD EPYC)"}, {"method": "HSEsol", "program": "our DFT code", "values": {"volume": 10.24, "a": 9.277, "b": 5.412, "c": 4.894}, "vCPU_hours": 0.62, "longest_run": "Our DFT code, HSEsol relaxation (12 atoms, 36 k-points, 5 steps): 99 s on 16 vCPUs (AMD EPYC)"}, {"method": "PBE0", "program": "our DFT code", "values": {"volume": 10.47, "a": 9.351, "b": 5.458, "c": 4.923}, "vCPU_hours": 0.27, "longest_run": "Our DFT code, PBE0 relaxation (12 atoms, 36 k-points, 5 steps): 20 s on 16 vCPUs (AMD EPYC)"}, {"method": "r²SCAN0", "program": "our DFT code", "values": {"volume": 10.31, "a": 9.312, "b": 5.431, "c": 4.894}, "vCPU_hours": 0.32, "longest_run": "Our DFT code, r²SCAN0 relaxation (12 atoms, 36 k-points, 6 steps): 22 s on 16 vCPUs (AMD EPYC)"}, {"method": "r²SCANh", "program": "our DFT code", "values": {"volume": 10.39, "a": 9.322, "b": 5.441, "c": 4.915}, "vCPU_hours": 0.15, "H100_GPU_hours": 0.0013, "longest_run": "Our DFT code, r²SCAN single point (12 atoms, 300 k-points): 22 s on 4 vCPUs (Intel Xeon Platinum 8175M)"}]}}